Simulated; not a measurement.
{"formula": "Ni2CoSe4", "space_group": "C2/m", "property": "altermagnetism and spin splitting", "method": {"name": "r²SCAN", "program": "dft", "known_error": "Its classing of a given order agreed with a second analysis for all 137 antiferromagnets in our tests, so it is as sure as the calculated order and structure."}, "notes": ["The remaining notes are on the crystal's structure and ground state.", "Without a U, r²SCAN can turn an insulating sulfide or selenide with moments into a metal, as r²SCAN did GaV₄S₈ in our tests, though most such metals had no gap in HSE06 either.", "r²SCAN can give a metal moments that are too large, or that the real one lacks, and can choose the wrong order."], "caution": "The crystal's structure or ground state is in some doubt; see the notes after the results.", "structure": {"cell": {"a": 11.957, "b": 3.628, "c": 6.164, "beta": 119.15}, "sites": [["Ni", "4i", 0.2649, 0, 0.285], ["Co", "2a", 0, 0, 0], ["Se", "4i", 0.117, 0, 0.4489], ["Se", "4i", 0.3681, 0, 0.0246]], "relaxed_in": "r²SCAN", "starting_structure": "a calculated one from the Materials Cloud three-dimensional crystals database, as copied in the data set Massive Atomic Diversity"}, "values": {"is_altermagnet": false, "largest_spin_moment_within_a_sphere_μB": 1.05}, "ground_state": {"method": "r²SCAN", "program": "dft", "energy_above_hull_meV_per_atom": 69, "magnetic_order": "antiferromagnetic"}, "notes_on_the_results": {"notes": ["In the calculated order, spins are opposed in all of the Co–Ni pairs at 2.77 Å and in half of the Ni–Ni pairs at 3.37 Å. The real crystal's pattern can be another.", "It isn't an altermagnet, since a translation takes one spin's atoms to the other's, which makes the two spins' bands the same at every k-point. None of the orders that were searched is one.", "The remaining notes are on the crystal's structure and ground state.", "The crystal lies 69 meV per atom above another structure of this formula, one built by analogy with a form of Ni₂CoS₄, in space group Imma.", "In its magnetic order, a distortion strains the crystal by up to 0.4%, which is averaged out in the structure that is given."]}}